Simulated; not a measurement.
{"formula": "HfMn2", "space_group": "P6_3/mmc", "property": "Bader charges", "method": {"name": "r²SCAN, with Bader's analysis of the density", "program": "our DFT code", "known_error": "In our tests on over 100 crystals, our DFT code's and VASP's mean charges of an element differed by 0.01 e in the median, and by about 0.3 e at most, in perchlorates, where our DFT code's match a calculation with all the electrons."}, "notes": ["A Bader charge is not an oxidation state: in a salt it's usually smaller, and in an alloy it also counts how the atoms share the space.", "Our own script averages the atoms' charges, and gives any maximum of the density on a bond between two like atoms of a non-metal or metalloid to those atoms.", "Electrons between the atoms, as in an electride, count as an atom's unless the density has a maximum there.", "The values leave out spin–orbit coupling.", "The remaining notes are on the crystal's structure and ground state.", "A non-collinear magnetic order, of which none was calculated, may be lower.", "r²SCAN can give a metal moments that are too large, or that the real one lacks, and can choose the wrong order.", "r²SCAN's large moments on Mn made several metals' volumes over 5% too large in our tests."], "caution": "The crystal's structure or ground state is in some doubt; see the notes after the results.", "structure": {"cell": {"a": 5.154, "c": 8.262}, "sites": [["Hf", "4f", "1/3", "2/3", 0.0681], ["Mn", "2a", 0, 0, 0], ["Mn", "6h", 0.8289, 0.6578, 0.25]], "relaxed_in": "r²SCAN", "starting_structure": "a measured one from the Crystallography Open Database"}, "values": {"mean_charges_e": {"Hf": 1.14, "Mn": -0.57}, "mean_basin_volumes_Å3": {"Hf": 15.8, "Mn": 15.9}}, "ground_state": {"method": "r²SCAN", "program": "our DFT code", "energy_above_hull_meV_per_atom": 0, "magnetic_order": "antiferromagnetic"}, "notes_on_the_results": {"notes": ["The remaining notes are on the crystal's structure and ground state.", "Its volume ends 7% larger than in the measured structure from which it began, which is beyond the usual error.", "In its magnetic order, a distortion strains the crystal by up to 1.3% and shifts atoms by up to 0.06 Å, which is averaged out in the structure that is given."]}, "run_times": {"this_property": ["Our DFT code, r²SCAN single point with Bader charges (24 atoms, 224 k-points, spin-polarised): 88 s on 16 vCPUs (AMD EPYC)."]}}